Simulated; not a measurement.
{"formula": "Ge2SiAs3", "space_group": "C2/m", "property": "point defect", "of": {"defect": "O on As's site", "site": ["As", "4i", 0.3406, 0, 0.3256]}, "method": {"name": "HSE06 supercell at one k-point, with the atoms held where r²SCAN+rVV10 left them after a search in PBEsol, and corrected for its size", "program": "VASP 6.6.1, with our DFT code for the band gap and the permittivities, our DFT code for the step to the valence-band top, and pydefect 0.10.1 for the correction", "known_error": "Twenty donors' levels were 0.13 eV from measured ones on average, but the eight deeper than 0.1 eV were 0.3 off and the worst 1.2. Any check of this hybrid's levels against measurement, here or in the notes, used r²SCAN's step from the supercell's highest filled level to the valence-band top. None was repeated with the hybrid's own step, which is used here. That step is calculated in our DFT code, and is taken to be the same in VASP."}, "notes": ["Charges from +1 to −1 were calculated, in a supercell of 48 atoms whose images lie 9.8 Å apart. There, at one mean-value k-point, away from Γ, VASP relaxed 13 defect structures with PBEsol, and then, with r²SCAN+rVV10, the best at each charge that the defect held. A relaxation stops, often at its first step in the second functional, once it is predicted to gain under 4 meV more in the first or 8 meV in the second, and that gain is counted. One that runs out of steps may have up to 50 meV left. The size correction (after Kumagai and Oba) uses a static permittivity of 10.0 to 13.4 by axis. Of three sites it is on the one that is lowest at a charge of +1, by 0.12 and 0.60 eV in PBEsol. Its other charges were started only there, and on another site its levels may differ.", "Only the nearest neighbours are listed, so longer bonds may be left out."], "caution": "The crystal's structure or ground state is in some doubt; see the notes after the results.", "structure": {"cell": {"a": 16.115, "b": 3.741, "c": 9.607, "beta": 104.11}, "sites": [["Ge", "4i", 0.0685, 0, 0.0895], ["Ge", "4i", 0.2598, 0, 0.7049], ["Si", "4i", 0.371, 0, 0.5799], ["As", "4i", 0.0385, 0, 0.3313], ["As", "4i", 0.3406, 0, 0.3256], ["As", "4i", 0.3428, 0, 0.9547]], "relaxed_in": "r²SCAN+rVV10", "starting_structure": "a calculated one, made by putting other elements into a structure from the Materials Project or the Crystallography Open Database and relaxing it with the learned potential PET-OMat"}, "values": {"host_band_gap_eV": 1.1, "stable_charges": [1, 0, -1], "transition_levels": [{"charges": "+1/0", "above_valence_band_eV": 0.28, "below_conduction_band_eV": 0.83}, {"charges": "0/-1", "above_valence_band_eV": 0.52, "below_conduction_band_eV": 0.58}]}, "ground_state": {"method": "r²SCAN+rVV10", "program": "our DFT code", "energy_above_hull_meV_per_atom": 4, "magnetic_order": "none"}, "notes_on_the_results": {"notes": ["VASP then ran HSE06 on three of the defect's structures and on the perfect cell, with the atoms held. Those are the states that were stable in r²SCAN or might become so, and the hybrid hasn't tested any other charge. The valence-band top is the perfect cell's highest level, moved by HSE06's own step from its k-point to the true top, and the gap of 1.1 eV is HSE06's by our DFT code. The step from the perfect cell's highest filled level to the valence-band top is 0.62 eV, by two HSE06 runs in our DFT code on r²SCAN+rVV10's structures: the perfect supercell at its one k-point, and the crystal's own cell on a k-mesh. Having only one k-point shifts that level, usually downwards through the exact exchange, and counting the step from it cancels that error.", "As the Fermi level rises through the gap, the defect's charge goes from +1 to 0, then −1. (+1/0) lies 0.28 eV above the valence-band top and 0.83 eV below the conduction-band bottom. (0/−1) lies 0.52 eV above the valence-band top and 0.58 eV below the conduction-band bottom.", "Counting from the valence-band top, the study from r²SCAN+rVV10's energies, in the same gap, has (+1/0) at 0.17 eV; (0/−1) at 0.44 eV.", "At a charge of +1, it has 1 Si at 1.74 Å and 2 Ge at 2.09 Å, where As had 1 Si at 2.37 Å and 2 Ge at 2.44 Å, and lies 1.1 Å off the site. At a charge of 0, with one unpaired electron and 53% of the atoms' spin on one Ge, it has 1 Si at 1.66 Å and 1 Ge at 1.90 Å, where As had 1 Si at 2.37 Å and 2 Ge at 2.44 Å (of which 1 Ge is now 2.71 Å away), and lies 1.0 Å off the site. At a charge of −1, it has 1 Si at 1.64 Å and 1 Ge at 1.88 Å, where As had 1 Si at 2.37 Å and 2 Ge at 2.44 Å (of which 1 Ge is now 2.75 Å away), and lies 1.1 Å off the site.", "The remaining notes are on the crystal's structure and ground state.", "At its size, the gap in r²SCAN+rVV10 is typically 20 to 40% too narrow, by our tests, and can be under half the real one."]}, "run_times": {"this_property": ["Our DFT code, r²SCAN single point, 2 runs (12 atoms): 9 s (36 k-points) and 20 s (144 k-points) on 4 vCPUs (AMD EPYC).", "Our DFT code, r²SCAN single point with band energies (12 atoms, 96 k-points, bands at 140 k-points): 13 s on 16 vCPUs (AMD EPYC).", "Our DFT code, r²SCAN single point with band energies, 2 runs (12 atoms, 96 k-points): 17 s (bands at 14 k-points) and 18 s (bands at 15 k-points) on 4 vCPUs (AMD EPYC).", "Our DFT code, HSE06 single point with band energies (12 atoms, 60 k-points, bands at 6 k-points): 4.5 min on 16 vCPUs (Intel Xeon).", "Our DFT code, r²SCAN single point with band energies (12 atoms, 81 k-points, bands at 4 k-points): 16 s on 4 vCPUs (Intel Xeon).", "Our DFT code, r²SCAN DFPT Γ-point phonons, permittivity and Born charges with their ground state (12 atoms, 96 k-points, 432-point k-mesh for the density and further k-points of its own for the field's response): 5.2 min on 16 vCPUs (Intel Xeon).", "pydefect, finite-size charge corrections, 14 runs: 2 to 3 s each on 4 vCPUs (AMD EPYC), summing to 34 s.", "Our DFT code, HSE06 single point of the perfect supercell for the step to the valence-band top (48 atoms, 1 k-point): 43 s on 16 vCPUs (Intel Xeon).", "Our DFT code, HSE06 single point with band edges for the step to the valence-band top (12 atoms, 84 k-points): 20 s on 16 vCPUs (Intel Xeon).", "Its runs, timed or not, include those on the perfect crystal, and the semilocal search for the defect's structures."]}}